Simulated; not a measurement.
{"material": "amorphous In₂Ti₂O₇ on Si", "family": "amorphous insulators on silicon, germanium and other cubic channels", "design": {"channel": "Si", "host": "Ti", "guest": "In", "share": 0.5, "nitrogen": 0}, "what": "one periodic stack of amorphous In₂Ti₂O₇ and Si(001), with two interfaces", "formula": "In22Ti22O93Si88", "method": "A stack is periodic, with two abrupt interfaces on Si(001), and has no native oxide, interlayer, hydrogen or fixed charge. The insulator has just enough extra anions to take the electrons of the faces' cut bonds. The insulator was melted and quenched between the faces by the learned potential PET-MAD, with every mass set to 25 u, under restraints that keep the channel whole, its back bonds free of anions, the anions apart and the film unpolarised. Then r²SCAN relaxed it for up to about eight steps at one k-point, with the channel's inner planes held, and lined up the two sides by the potentials at their atoms. The insulator's edges are medians over 6 cells of the glass alone, which PET-MAD quenched and r²SCAN relaxed. They are from PBE0 with 1/ε∞ of exact exchange, in one snapshot of PET-MAD's zero-point and 300 K vibrations. The channel's edges are HSE06's at r²SCAN's lattice, with the valence edge raised as spin–orbit coupling raises r²SCAN's. The code is our DFT code, but for the channel's lattice and spin–orbit shift and the glass's ε∞, which are VASP's.", "check_against_measurements": {"summary": "This method failed its check, against internal photoemission from one group on 12 channels and photoemission from seven groups on silicon. Between channels, a change in the insulator's conduction edge over the channel's valence edge was 0.68 eV off (root mean square), where 0.5 was allowed and predicting no change gives 0.70. A change of insulator was 0.69 eV off for electrons, against 0.64, and 0.87 for holes, against 0.92. Without silica, both were about twice as far off as predicting no change. Against internal photoemission, the conduction edges of insulators other than silica lay 0.5 eV too low on silicon, on average, and 0.5 eV too high on germanium. Barriers for holes were 0.7 eV too high on average, and Al₂O₃'s and HfO₂'s on silicon 0.9 to 2.3 eV too high. Nine of the alloy channels weren't compared, SiGe among them. The channel's gap, which the barrier for electrons subtracts, is unchecked, as are the density, the permittivity and the bonds.", "properties": {}}, "caveats": ["The potential feels no long-range field, and it sets where the ions near the interface end up, and so the interface's dipole. Melting eight pairs again in r²SCAN moved their mean barriers by up to 0.7 eV, and the standard errors leave that out.", "A stack has a gap if r²SCAN gives it over 0.3 eV at its one k-point. The others are averaged in, and the mean is unsound if they are the majority.", "By our own rule, a cell is partly crystallised if its cations' strongest Bragg peak is over half a perfect crystal's. Glassy ones have 0.15 to 0.4 of it, and some lie between.", "The hybrid's gaps of these glasses can miss those of real films by about 2 eV either way. Silica's is 9.9 eV against a measured 8.9 (Afanas'ev and Stesmans, 2000)."], "against_photoemission": "This very pair wasn't compared. In the check's TiO₂ on Si, the barrier for holes is 1.13 eV above one group's measured value. This design may miss by another amount.", "this_stack": {"electron_barrier_ev": 0.022, "hole_barrier_ev": 3.262, "r2scan_gap_at_one_k_point_ev": 0.795}, "mean_of_all_stacks": {"electron_barrier_ev": null, "hole_barrier_ev": null, "percent_with_a_gap": 40.0}, "partly_crystallised": false, "strongest_bragg_peak_of_the_cations": 0.215, "mean_atom_of_the_channel_faces": {"bonds_to_insulator_anions": 2.188, "bonds_to_insulator_cations": 0.0, "bonds_along_the_face": 0.0, "share_with_under_four_bonds": 0.0}, "largest_force_left_ev_angstrom": 0.433, "quench_ps": 14.1, "structure_from_learned_potential": {"lattice_angstrom": [[10.88, 0.0, 0.0], [0.0, 10.88, 0.0], [0.0, 0.0, 32.001]], "sites_fractional": [["Si", 0.0241, 0.0132, 0.4314], ["Si", 0.2049, 0.2466, 0.4405], ["Si", 0.9833, 0.4825, 0.428], ["Si", 0.3121, 0.7387, 0.4372], ["Si", 0.4936, 0.9633, 0.4214], ["Si", 0.7794, 0.2785, 0.4241], ["Si", 0.5331, 0.4965, 0.4227], ["Si", 0.7184, 0.7164, 0.4251], ["Si", 0.1244, 0.3697, 0.3859], ["Si", 0.3905, 0.1176, 0.3846], ["Si", 0.1195, 0.8735, 0.3869], ["Si", 0.3852, 0.6109, 0.3844], ["Si", 0.6435, 0.3742, 0.3778], ["Si", 0.8807, 0.1204, 0.3879], ["Si", 0.6295, 0.8595, 0.3799], ["Si", 0.8759, 0.6227, 0.3853], ["Si", 0.9986, 0.2472, 0.3417], ["Si", 0.2498, 0.9991, 0.3426], ["Si", 0.9986, 0.7508, 0.3415], ["Si", 0.2488, 0.4967, 0.3423], ["Si", 0.504, 0.2507, 0.3402], ["Si", 0.7531, 0.0005, 0.3422], ["Si", 0.4965, 0.7428, 0.3391], ["Si", 0.7573, 0.5063, 0.3378], ["Si", 0.125, 0.125, 0.2975], ["Si", 0.375, 0.375, 0.2975], ["Si", 0.125, 0.625, 0.2975], ["Si", 0.375, 0.875, 0.2975], ["Si", 0.625, 0.125, 0.2975], ["Si", 0.875, 0.375, 0.2975], ["Si", 0.625, 0.625, 0.2975], ["Si", 0.875, 0.875, 0.2975], ["Si", 0.0, 0.0, 0.255], ["Si", 0.25, 0.25, 0.255], ["Si", 0.0, 0.5, 0.255], ["Si", 0.25, 0.75, 0.255], ["Si", 0.5, 0.0, 0.255], ["Si", 0.75, 0.25, 0.255], ["Si", 0.5, 0.5, 0.255], ["Si", 0.75, 0.75, 0.255], ["Si", 0.125, 0.375, 0.2125], ["Si", 0.375, 0.125, 0.2125], ["Si", 0.125, 0.875, 0.2125], ["Si", 0.375, 0.625, 0.2125], ["Si", 0.625, 0.375, 0.2125], ["Si", 0.875, 0.125, 0.2125], ["Si", 0.625, 0.875, 0.2125], ["Si", 0.875, 0.625, 0.2125], ["Si", 0.0, 0.25, 0.17], ["Si", 0.25, 0.0, 0.17], ["Si", 0.0, 0.75, 0.17], ["Si", 0.25, 0.5, 0.17], ["Si", 0.5, 0.25, 0.17], ["Si", 0.75, 0.0, 0.17], ["Si", 0.5, 0.75, 0.17], ["Si", 0.75, 0.5, 0.17], ["Si", 0.125, 0.125, 0.1275], ["Si", 0.375, 0.375, 0.1275], ["Si", 0.125, 0.625, 0.1275], ["Si", 0.375, 0.875, 0.1275], ["Si", 0.625, 0.125, 0.1275], ["Si", 0.875, 0.375, 0.1275], ["Si", 0.625, 0.625, 0.1275], ["Si", 0.875, 0.875, 0.1275], ["Si", 0.9981, 0.0036, 0.0852], ["Si", 0.2453, 0.2541, 0.0841], ["Si", 0.9941, 0.5073, 0.0848], ["Si", 0.2488, 0.7475, 0.0843], ["Si", 0.5019, 0.0022, 0.0839], ["Si", 0.7475, 0.2489, 0.0853], ["Si", 0.5018, 0.5018, 0.0856], ["Si", 0.7447, 0.7537, 0.0835], ["Si", 0.1112, 0.378, 0.0414], ["Si", 0.373, 0.1281, 0.0432], ["Si", 0.1209, 0.8759, 0.044], ["Si", 0.3849, 0.6293, 0.0421], ["Si", 0.6242, 0.3756, 0.0437], ["Si", 0.8666, 0.1219, 0.0421], ["Si", 0.6284, 0.8836, 0.0383], ["Si", 0.8699, 0.6318, 0.0406], ["Si", 0.9635, 0.2725, 0.0029], ["Si", 0.2673, 0.98, 0.0035], ["Si", 0.9789, 0.7772, 0.9995], ["Si", 0.3101, 0.5007, 0.9896], ["Si", 0.4836, 0.2676, 0.0017], ["Si", 0.7718, 0.9862, 0.9932], ["Si", 0.4794, 0.7783, 0.9995], ["Si", 0.7625, 0.4831, 0.0005], ["O", 0.5422, 0.2044, 0.9608], ["O", 0.2059, 0.2322, 0.8949], ["O", 0.0073, 0.2222, 0.735], ["O", 0.8639, 0.794, 0.7721], ["O", 0.3462, 0.1457, 0.6314], ["O", 0.498, 0.2158, 0.5203], ["O", 0.761, 0.446, 0.7362], ["In", 0.4722, 0.6538, 0.5231], ["O", 0.8906, 0.5587, 0.793], ["Ti", 0.3568, 0.3663, 0.7175], ["O", 0.0589, 0.1575, 0.649], ["Ti", 0.6743, 0.0323, 0.7348], ["In", 0.0024, 0.0148, 0.5754], ["O", 0.2677, 0.4116, 0.6674], ["O", 0.5566, 0.964, 0.6259], ["O", 0.7348, 0.0226, 0.5524], ["In", 0.2988, 0.5316, 0.6015], ["O", 0.8249, 0.0287, 0.6389], ["O", 0.3098, 0.5666, 0.9444], ["Ti", 0.9597, 0.5808, 0.8484], ["O", 0.0367, 0.5572, 0.4705], ["In", 0.178, 0.8216, 0.665], ["Ti", 0.5227, 0.2264, 0.467], ["O", 0.8362, 0.2902, 0.6697], ["O", 0.0501, 0.7185, 0.9613], ["O", 0.2971, 0.2143, 0.7285], ["Ti", 0.2176, 0.6275, 0.7801], ["O", 0.2887, 0.963, 0.6947], ["In", 0.1996, 0.2606, 0.6247], ["Ti", 0.1549, 0.1732, 0.7584], ["O", 0.6802, 0.4788, 0.6329], ["O", 0.6923, 0.7641, 0.623], ["O", 0.878, 0.8815, 0.984], ["O", 0.3517, 0.1988, 0.4302], ["O", 0.5273, 0.3424, 0.6962], ["O", 0.9063, 0.7202, 0.5442], ["In", 0.3656, 0.8189, 0.8288], ["Ti", 0.8019, 0.6557, 0.7545], ["In", 0.6012, 0.1541, 0.8179], ["Ti", 0.0237, 0.6802, 0.5869], ["In", 0.7305, 0.8557, 0.8482], ["O", 0.1784, 0.6836, 0.7227], ["O", 0.0075, 0.473, 0.7045], ["O", 0.0429, 0.8306, 0.6114], ["O", 0.9588, 0.3244, 0.8257], ["In", 0.6686, 0.9214, 0.5036], ["O", 0.6744, 0.8703, 0.7089], ["In", 0.8437, 0.4889, 0.6666], ["Ti", 0.584, 0.3497, 0.6405], ["O", 0.1712, 0.463, 0.0035], ["In", 0.9366, 0.3885, 0.7631], ["O", 0.1146, 0.5314, 0.8109], ["O", 0.0127, 0.7298, 0.866], ["O", 0.8811, 0.3777, 0.4428], ["O", 0.5545, 0.0307, 0.4633], ["O", 0.2396, 0.4703, 0.7419], ["Ti", 0.6874, 0.0556, 0.6047], ["Ti", 0.4063, 0.0147, 0.6549], ["In", 0.981, 0.931, 0.7507], ["O", 0.7014, 0.528, 0.9564], ["O", 0.8653, 0.3781, 0.9888], ["O", 0.8114, 0.552, 0.8747], ["O", 0.4893, 0.7174, 0.6819], ["O", 0.5159, 0.7236, 0.9538], ["O", 0.7722, 0.7883, 0.467], ["Ti", 0.9167, 0.1555, 0.6782], ["O", 0.2095, 0.0326, 0.9602], ["In", 0.1828, 0.48, 0.5148], ["O", 0.3727, 0.6125, 0.806], ["O", 0.4946, 0.4003, 0.4606], ["O", 0.5314, 0.5326, 0.8787], ["Ti", 0.462, 0.4657, 0.8223], ["O", 0.6298, 0.6666, 0.7623], ["In", 0.737, 0.6438, 0.5743], ["O", 0.7263, 0.0475, 0.9495], ["O", 0.0587, 0.4934, 0.8889], ["Ti", 0.5103, 0.7771, 0.6278], ["Ti", 0.6875, 0.4795, 0.902], ["In", 0.9151, 0.1496, 0.8457], ["O", 0.2053, 0.3216, 0.483], ["O", 0.9029, 0.5851, 0.612], ["O", 0.3521, 0.863, 0.6297], ["O", 0.3502, 0.3691, 0.8428], ["O", 0.8333, 0.6623, 0.6977], ["O", 0.7388, 0.1109, 0.8616], ["Ti", 0.368, 0.0124, 0.7463], ["Ti", 0.1567, 0.5373, 0.6933], ["O", 0.6577, 0.9818, 0.7863], ["Ti", 0.5498, 0.7757, 0.7306], ["O", 0.9855, 0.9324, 0.4724], ["O", 0.0186, 0.0443, 0.8899], ["O", 0.3885, 0.3745, 0.9863], ["O", 0.0182, 0.2171, 0.9595], ["In", 0.1489, 0.3714, 0.8496], ["O", 0.3223, 0.6738, 0.4822], ["O", 0.8394, 0.0502, 0.7218], ["O", 0.6623, 0.2046, 0.754], ["O", 0.458, 0.4273, 0.7617], ["O", 0.0073, 0.8804, 0.6906], ["O", 0.1817, 0.2193, 0.8108], ["O", 0.125, 0.1199, 0.4448], ["O", 0.447, 0.6598, 0.5951], ["O", 0.1848, 0.7786, 0.802], ["O", 0.6079, 0.3648, 0.8129], ["In", 0.5167, 0.382, 0.5481], ["O", 0.599, 0.7831, 0.5398], ["O", 0.5083, 0.1425, 0.8772], ["O", 0.295, 0.7214, 0.8854], ["O", 0.3697, 0.878, 0.9899], ["O", 0.3906, 0.8673, 0.4397], ["O", 0.6293, 0.5298, 0.538], ["O", 0.1861, 0.0132, 0.7607], ["O", 0.7034, 0.3161, 0.9068], ["In", 0.8322, 0.8335, 0.6642], ["O", 0.1698, 0.7766, 0.4254], ["Ti", 0.6389, 0.1627, 0.9157], ["In", 0.9646, 0.7445, 0.4818], ["In", 0.3293, 0.1467, 0.8512], ["Ti", 0.6207, 0.3646, 0.7512], ["O", 0.9792, 0.0074, 0.8085], ["O", 0.6162, 0.6135, 0.4425], ["In", 0.0904, 0.899, 0.8467], ["Ti", 0.1161, 0.1272, 0.9267], ["O", 0.3662, 0.4965, 0.5371], ["O", 0.6397, 0.2139, 0.611], ["O", 0.6906, 0.2353, 0.4627], ["O", 0.4509, 0.3895, 0.6099], ["O", 0.4226, 0.1016, 0.7938], ["O", 0.1493, 0.6285, 0.5543], ["O", 0.1763, 0.3918, 0.5813], ["O", 0.5173, 0.786, 0.867], ["In", 0.1489, 0.6417, 0.9163], ["O", 0.2673, 0.9664, 0.856], ["Ti", 0.45, 0.6764, 0.9037], ["O", 0.5017, 0.0462, 0.7092], ["O", 0.4262, 0.8565, 0.7638], ["O", 0.1681, 0.6292, 0.6417]]}, "structure_after_r2scan": {"lattice_angstrom": [[10.88, 0.0, 0.0], [0.0, 10.88, 0.0], [0.0, 0.0, 32.001]], "sites_fractional": [["Si", 0.0139, 0.0263, 0.4325], ["Si", 0.2113, 0.2466, 0.4398], ["Si", 0.9857, 0.4705, 0.4289], ["Si", 0.3156, 0.7434, 0.4354], ["Si", 0.4985, 0.9657, 0.4195], ["Si", 0.7746, 0.2755, 0.4206], ["Si", 0.5322, 0.495, 0.4226], ["Si", 0.7125, 0.7207, 0.4275], ["Si", 0.1265, 0.3676, 0.3849], ["Si", 0.3935, 0.117, 0.3825], ["Si", 0.1122, 0.8812, 0.3875], ["Si", 0.3853, 0.6087, 0.3843], ["Si", 0.641, 0.3768, 0.3762], ["Si", 0.8791, 0.1224, 0.3847], ["Si", 0.6329, 0.8592, 0.3786], ["Si", 0.8778, 0.6244, 0.3897], ["Si", 0.0001, 0.2481, 0.3404], ["Si", 0.2471, 0.9995, 0.3428], ["Si", 0.9969, 0.7514, 0.3426], ["Si", 0.2484, 0.4967, 0.3418], ["Si", 0.5036, 0.2518, 0.3391], ["Si", 0.7534, 0.0001, 0.3406], ["Si", 0.4962, 0.7424, 0.339], ["Si", 0.7609, 0.5108, 0.3386], ["Si", 0.125, 0.125, 0.2975], ["Si", 0.375, 0.375, 0.2975], ["Si", 0.125, 0.625, 0.2975], ["Si", 0.375, 0.875, 0.2975], ["Si", 0.625, 0.125, 0.2975], ["Si", 0.875, 0.375, 0.2975], ["Si", 0.625, 0.625, 0.2975], ["Si", 0.875, 0.875, 0.2975], ["Si", 0.0, 0.0, 0.255], ["Si", 0.25, 0.25, 0.255], ["Si", 0.0, 0.5, 0.255], ["Si", 0.25, 0.75, 0.255], ["Si", 0.5, 0.0, 0.255], ["Si", 0.75, 0.25, 0.255], ["Si", 0.5, 0.5, 0.255], ["Si", 0.75, 0.75, 0.255], ["Si", 0.125, 0.375, 0.2125], ["Si", 0.375, 0.125, 0.2125], ["Si", 0.125, 0.875, 0.2125], ["Si", 0.375, 0.625, 0.2125], ["Si", 0.625, 0.375, 0.2125], ["Si", 0.875, 0.125, 0.2125], ["Si", 0.625, 0.875, 0.2125], ["Si", 0.875, 0.625, 0.2125], ["Si", 0.0, 0.25, 0.17], ["Si", 0.25, 0.0, 0.17], ["Si", 0.0, 0.75, 0.17], ["Si", 0.25, 0.5, 0.17], ["Si", 0.5, 0.25, 0.17], ["Si", 0.75, 0.0, 0.17], ["Si", 0.5, 0.75, 0.17], ["Si", 0.75, 0.5, 0.17], ["Si", 0.125, 0.125, 0.1275], ["Si", 0.375, 0.375, 0.1275], ["Si", 0.125, 0.625, 0.1275], ["Si", 0.375, 0.875, 0.1275], ["Si", 0.625, 0.125, 0.1275], ["Si", 0.875, 0.375, 0.1275], ["Si", 0.625, 0.625, 0.1275], ["Si", 0.875, 0.875, 0.1275], ["Si", 0.9983, 0.0033, 0.0849], ["Si", 0.246, 0.2539, 0.0836], ["Si", 0.9956, 0.5066, 0.0845], ["Si", 0.2482, 0.7476, 0.0843], ["Si", 0.5017, 0.0017, 0.0838], ["Si", 0.7484, 0.2474, 0.0854], ["Si", 0.5021, 0.5006, 0.0855], ["Si", 0.7453, 0.7533, 0.0833], ["Si", 0.1118, 0.377, 0.0412], ["Si", 0.3722, 0.1262, 0.0425], ["Si", 0.1201, 0.8751, 0.0434], ["Si", 0.3825, 0.6267, 0.0425], ["Si", 0.6238, 0.372, 0.0437], ["Si", 0.8662, 0.1203, 0.0414], ["Si", 0.6266, 0.8817, 0.0379], ["Si", 0.8696, 0.6301, 0.0401], ["Si", 0.9634, 0.2721, 0.0032], ["Si", 0.2673, 0.9773, 0.003], ["Si", 0.9775, 0.7766, 0.9993], ["Si", 0.3107, 0.4974, 0.9897], ["Si", 0.4841, 0.265, 0.0012], ["Si", 0.7703, 0.984, 0.9934], ["Si", 0.4771, 0.7753, 0.9999], ["Si", 0.7619, 0.479, 0.0013], ["O", 0.5396, 0.2013, 0.9594], ["O", 0.2055, 0.2284, 0.8936], ["O", 0.0174, 0.2414, 0.7367], ["O", 0.87, 0.7966, 0.7674], ["O", 0.3705, 0.1614, 0.6371], ["O", 0.5051, 0.2173, 0.5203], ["O", 0.7663, 0.4483, 0.7356], ["In", 0.4567, 0.6713, 0.5253], ["O", 0.8766, 0.5673, 0.7948], ["Ti", 0.3656, 0.3781, 0.7153], ["O", 0.0817, 0.1591, 0.656], ["Ti", 0.6977, 0.035, 0.7342], ["In", 0.9905, 0.0149, 0.5527], ["O", 0.2777, 0.4257, 0.6657], ["O", 0.5691, 0.9817, 0.624], ["O", 0.7537, 0.0207, 0.5531], ["In", 0.2913, 0.5369, 0.6013], ["O", 0.8328, 0.0396, 0.6412], ["O", 0.3112, 0.5642, 0.9443], ["Ti", 0.9517, 0.5797, 0.8493], ["O", 0.0458, 0.5164, 0.4723], ["In", 0.1753, 0.8431, 0.6531], ["Ti", 0.5217, 0.2207, 0.4666], ["O", 0.8511, 0.2898, 0.6685], ["O", 0.0474, 0.7222, 0.9598], ["O", 0.3056, 0.2269, 0.7257], ["Ti", 0.2133, 0.6238, 0.7815], ["O", 0.2943, 0.9584, 0.6911], ["In", 0.2147, 0.2629, 0.6282], ["Ti", 0.1636, 0.1834, 0.7551], ["O", 0.6875, 0.4816, 0.6306], ["O", 0.6973, 0.7712, 0.6168], ["O", 0.8766, 0.8804, 0.9834], ["O", 0.3557, 0.1955, 0.4279], ["O", 0.5345, 0.3528, 0.6931], ["O", 0.8832, 0.7008, 0.5457], ["In", 0.3647, 0.8131, 0.8291], ["Ti", 0.7978, 0.663, 0.7508], ["In", 0.6002, 0.151, 0.8158], ["Ti", 0.0068, 0.6756, 0.5832], ["In", 0.7289, 0.8598, 0.8481], ["O", 0.1655, 0.6865, 0.7288], ["O", 0.0156, 0.4805, 0.7057], ["O", 0.0178, 0.8286, 0.6083], ["O", 0.9565, 0.3199, 0.8276], ["In", 0.655, 0.9294, 0.5081], ["O", 0.7016, 0.8872, 0.703], ["In", 0.8496, 0.4841, 0.6693], ["Ti", 0.5832, 0.3542, 0.6364], ["O", 0.1705, 0.4567, 0.0013], ["In", 0.9496, 0.4044, 0.7666], ["O", 0.1015, 0.5173, 0.806], ["O", 0.007, 0.7264, 0.8667], ["O", 0.8772, 0.3691, 0.4403], ["O", 0.5499, 0.0325, 0.4631], ["O", 0.2516, 0.4804, 0.741], ["Ti", 0.7037, 0.0665, 0.6052], ["Ti", 0.4163, 0.0153, 0.6541], ["In", 0.0013, 0.9242, 0.75], ["O", 0.6953, 0.5219, 0.9574], ["O", 0.8654, 0.3769, 0.9877], ["O", 0.808, 0.5477, 0.8771], ["O", 0.4992, 0.7651, 0.6733], ["O", 0.5168, 0.7211, 0.9539], ["O", 0.7387, 0.7989, 0.4705], ["Ti", 0.9313, 0.1565, 0.6791], ["O", 0.2107, 0.0305, 0.9592], ["In", 0.1747, 0.4641, 0.5166], ["O", 0.3686, 0.6057, 0.8086], ["O", 0.4955, 0.3997, 0.4611], ["O", 0.5306, 0.5282, 0.8789], ["Ti", 0.4639, 0.4629, 0.8222], ["O", 0.6293, 0.6896, 0.7523], ["In", 0.7385, 0.6138, 0.5812], ["O", 0.7248, 0.0433, 0.9488], ["O", 0.0622, 0.4945, 0.8869], ["Ti", 0.5174, 0.801, 0.6124], ["Ti", 0.6835, 0.4733, 0.9034], ["In", 0.9158, 0.1418, 0.844], ["O", 0.2279, 0.3111, 0.4839], ["O", 0.9156, 0.5669, 0.6143], ["O", 0.354, 0.89, 0.6192], ["O", 0.352, 0.3639, 0.8406], ["O", 0.8352, 0.6649, 0.6942], ["O", 0.7376, 0.1037, 0.8592], ["Ti", 0.3661, 0.0008, 0.7462], ["Ti", 0.1611, 0.5527, 0.6949], ["O", 0.6656, 0.9781, 0.7841], ["Ti", 0.5554, 0.8115, 0.7219], ["O", 0.9532, 0.9769, 0.4754], ["O", 0.0186, 0.0428, 0.8905], ["O", 0.3916, 0.3731, 0.9851], ["O", 0.0196, 0.2193, 0.9593], ["In", 0.1471, 0.3663, 0.8494], ["O", 0.3201, 0.6878, 0.4816], ["O", 0.8636, 0.0614, 0.7262], ["O", 0.6577, 0.2032, 0.75], ["O", 0.4683, 0.4367, 0.7601], ["O", 0.0159, 0.8858, 0.6879], ["O", 0.1849, 0.2196, 0.8084], ["O", 0.1259, 0.1244, 0.4429], ["O", 0.4375, 0.6649, 0.5959], ["O", 0.1805, 0.7732, 0.805], ["O", 0.6092, 0.3583, 0.811], ["In", 0.506, 0.3951, 0.5393], ["O", 0.5421, 0.829, 0.5476], ["O", 0.5079, 0.1372, 0.8754], ["O", 0.2938, 0.721, 0.8863], ["O", 0.3678, 0.874, 0.9885], ["O", 0.3975, 0.869, 0.437], ["O", 0.6149, 0.551, 0.5371], ["O", 0.1855, 0.0183, 0.7566], ["O", 0.7015, 0.31, 0.9053], ["In", 0.847, 0.8339, 0.6582], ["O", 0.1791, 0.7851, 0.4206], ["Ti", 0.6357, 0.1565, 0.9152], ["In", 0.9604, 0.7554, 0.4796], ["In", 0.3292, 0.1436, 0.8499], ["Ti", 0.6255, 0.3662, 0.7496], ["O", 0.9821, 0.9968, 0.8089], ["O", 0.6127, 0.6125, 0.4417], ["In", 0.0892, 0.8945, 0.8499], ["Ti", 0.1158, 0.1269, 0.927], ["O", 0.3554, 0.5068, 0.5357], ["O", 0.6555, 0.2242, 0.6092], ["O", 0.6872, 0.2308, 0.4595], ["O", 0.4585, 0.3958, 0.6041], ["O", 0.4219, 0.0975, 0.7916], ["O", 0.1428, 0.6179, 0.5576], ["O", 0.1825, 0.3831, 0.582], ["O", 0.5168, 0.7826, 0.8673], ["In", 0.149, 0.6376, 0.9177], ["O", 0.2676, 0.9642, 0.854], ["Ti", 0.4491, 0.6741, 0.9043], ["O", 0.5095, 0.0159, 0.7111], ["O", 0.4172, 0.8495, 0.7633], ["O", 0.183, 0.6462, 0.6452]]}, "definitions": "The barrier for holes is the channel's valence edge less the insulator's, and that for electrons is the insulator's conduction edge less the channel's. By our own rule, the glass's valence edge passes over one filled level for every 20 anions, which in oxides usually puts it 0.2 to 0.7 eV under the highest, and with nitrogen can put it further. Its conduction edge passes over up to as many empty levels that are spread over fewer than ten atoms.", "notes_on_the_results": {"why_null": "Most of this design's stacks have no gap, so charge can cross their interfaces and pin the line-up. The mean barriers are left null, as are those of each stack with no gap."}, "run_times": ["r²SCAN and HSE06 on the channel's crystal in our DFT code (8 atoms): 26 s on 16 vCPUs (Intel Xeon).", "melt, quench and vibrations of the glass with PET-MAD, 6 runs (110 atoms): 2,303 to 4,123 s each on 4 vCPUs (AMD EPYC).", "r²SCAN relaxation of the glass in our DFT code, 6 runs (110 atoms): 194 to 642 s each on 16 vCPUs (AMD EPYC).", "levels of the glass in our DFT code, once with HSE06 and twice with dielectric-dependent PBE0, 6 runs (110 atoms): 297 to 494 s each on 16 vCPUs (AMD EPYC).", "melt and quench of the insulator on the channel with PET-MAD, 10 runs (225 atoms): 686 to 1,303 s each on 16 vCPUs (AMD EPYC, Intel Xeon).", "r²SCAN relaxation of the stack in our DFT code, 10 runs (225 atoms): 194 to 489 s each on 16 vCPUs (AMD EPYC, Intel Xeon)."]}